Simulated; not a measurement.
{"formula": "V6FeGa", "space_group": "Amm2", "property": "relaxed structure and formation energy", "method": {"name": "r²SCAN", "program": "dft", "known_error": "On magnetic metals in our tests, it missed measured formation enthalpies by 0.08 eV per atom and volumes by 2% on average. Its competing phases and elements may have used any of our builds. Put on one zero, their energies agreed within 0.13 meV per atom in nine of ten, but about one magnetic run in fifty ended in another state."}, "notes": ["A learned potential took the relaxation's first steps, and DFT finished it. No distortion of lower symmetry was looked for, except any that an order of spins or orbitals brings, so the crystal may be unstable against one.", "The hull is built from a list of measured and predicted phases of these elements, in the same method. Most of those were relaxed by a learned potential and then loosely by DFT, which in a few left the potential's cell as it was.", "In our tests the cohesive energies of 22 transition metals missed by 0.4 eV per atom on average, and a compound carries its elements' errors in proportion.", "The states at the Fermi level are averaged over about 0.1 eV.", "A label such as V1 counts that element's sites, in the structure's order.", "The formation energy is relative to bcc V, ferromagnetic bcc Fe and α-Ga.", "r²SCAN puts the magnetic metals Cr, Fe and Co too low in energy beside many of their compounds, so one that has been made can seem unstable, most of all where that element is among its competing phases. In our tests, the formation energies of CoSb, Co₂P, Zr₂Co, HfCo₂, FeGe, FeSi and Cr₃Si lay about 0.1 to 0.2 eV per atom above measured ones, but those of Pt's alloys with Cr or Fe (CrPt₃, FePt, FePt₃ and Fe₃Pt) lay about as far below.", "r²SCAN can give a metal moments that are too large, or that the real one lacks, and can choose the wrong order."], "structure": {"cell": {"a": 4.211, "b": 5.877, "c": 8.479}, "sites": [["V", "2a", 0, 0, 0], ["V", "2b", 0.5, 0, 0.2567], ["V", "4d", 0, 0.2381, 0.2531], ["V", "4e", 0.5, 0.2471, 0.5096], ["Fe", "2a", 0, 0, 0.5098], ["Ga", "2b", 0.5, 0, 0.7643]], "relaxed_in": "r²SCAN", "before_relaxation": {"source": "a calculated one from the Alexandria database", "space_group": "Amm2", "cell": {"a": 4.192, "b": 5.901, "c": 8.43}, "sites": [["V", "2a", 0, 0, 0], ["V", "2b", 0.5, 0, 0.2563], ["V", "4d", 0, 0.2389, 0.252], ["V", "4e", 0.5, 0.2455, 0.5083], ["Fe", "2a", 0, 0, 0.5091], ["Ga", "2b", 0.5, 0, 0.7636]]}}, "values": {"formation_energy_eV_per_atom": -0.11, "energy_above_hull_meV_per_atom": 71, "cohesive_energy_eV_per_atom": 4.55, "band_gap_eV": 0.0, "states_at_fermi_level_per_eV_per_atom": 0.78, "unenhanced_sommerfeld_coefficient_mJ_per_K2_per_mol_of_atoms": 1.84, "density_g_per_cm3": 6.82, "volume_Å3_per_atom": 13.12, "magnetic_order": "ferrimagnetic", "kind_of_order_is_decided_in_this_method": true, "net_moment_μB_per_formula_unit": 0.1, "dimensions_of_bonding": 3, "is_polar": true, "nearest_neighbours_Å": {"V–V": 2.53, "V–Fe": 2.56, "V–Ga": 2.56}, "neighbours": {"V1": "10 V (8 at 2.56 to 2.60 and 2 at 3.03 Å), 2 Ga at 2.90 Å and 2 Fe at 2.94 Å", "V2": "10 V (8 at 2.53 to 2.59 and 2 at 3.03 Å), 2 Ga at 2.94 Å and 2 Fe at 3.01 Å", "V3": "10 V at 2.53 to 3.08 Å, 2 Fe at 2.57 and 2.59 Å and 2 Ga at 2.61 Å", "V4": "2 Ga at 2.56 and 2.60 Å, 2 Fe at 2.56 Å and 10 V (4 at 2.57 to 2.59 and 6 at 2.90 to 3.03 Å)", "Fe": "12 V (8 at 2.56 to 2.59 and 4 at 2.94 to 3.01 Å) and 2 Ga at 3.02 Å", "Ga": "12 V at 2.56 to 2.94 Å and 2 Fe at 3.02 Å"}, "lowest_mixture_of_other_formulas": [{"formula": "V3Fe", "space_group": "P4/mmm", "share_of_atoms": 0.5, "formation_energy_eV_per_atom": -0.085, "structure_is_by_analogy": true}, {"formula": "V3Ga", "space_group": "Fm-3m", "share_of_atoms": 0.5, "formation_energy_eV_per_atom": -0.278, "structure_is_from": "our own calculations"}], "energy_above_that_mixture_meV_per_atom": 71}, "notes_on_the_results": {"notes": ["Another structure of this formula, one from OQMD in space group Pm-3, lies 51 meV per atom below the crystal. That structure has a formation energy of −0.161 eV per atom and 13.0 Å³ per atom, and is listed with 8 atoms in its primitive cell. On its own mesh of k-points, that structure's gap is zero in r²SCAN."]}, "run_times": {"relaxation_and_ground_state": ["The learned potential PET-OMat, first guess at the structure, which DFT may not use (8 atoms): 9 s on 4 vCPUs (AMD EPYC).", "r²SCAN single point, 2 runs (8 atoms, spin-polarised): 65 s (90 k-points) and 5.2 min (420 k-points, light settings) on 4 vCPUs (Intel Xeon).", "r²SCAN relaxation, 2 runs (spin-polarised, 6 steps): 45 s (16 atoms, 200 k-points) and 50 s (8 atoms, 420 k-points) on 16 vCPUs (Intel Xeon).", "r²SCAN single point, 22 runs (8 atoms, light settings): from 14 s (420 k-points, spin-polarised) to 65 s (480 k-points, spin-polarised) on 4 vCPUs, summing to 14 min.", "r²SCAN single point, 43 runs (spin-polarised): from 9 s (8 atoms, 420 k-points, light settings) to 44 s (16 atoms, 256 k-points, light settings) on 16 vCPUs, summing to 18 min.", "r²SCAN single point with band energies (8 atoms, 864 k-points, bands at 346 k-points, spin-polarised): 48 s on 16 vCPUs (Intel Xeon).", "Together these used 6.7 vCPU-hours."]}}